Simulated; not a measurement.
{"material": "amorphous Hf₀.₈La₀.₂O₁.₉ on Ge", "family": "amorphous oxides melted in DFT on cubic channels", "design": {"channel": "Ge", "host": "Hf", "guest": "La", "share": 0.2, "nitrogen": 0}, "what": "one periodic stack of amorphous Hf₀.₈La₀.₂O₁.₉ and Ge(001), with two interfaces", "formula": "Hf32La8Ge88O92", "method": "A stack is periodic, with two abrupt interfaces on Ge(001), and has no native oxide, interlayer, hydrogen or fixed charge. The insulator has just enough extra anions to take the electrons of the faces' cut bonds. The insulator was first melted and quenched between the faces by the learned potential PET-MAD. It was melted again by Langevin dynamics in r²SCAN (420 eV, Γ point, steps of 3 fs, every mass set to 25 u), for 3.6 ps at 4500 K, and cooled over 8.1 ps. The channel was held as the potential had left it, and its outer three planes were freed below 1100 K. Then r²SCAN relaxed it for up to about eight steps at one k-point, with the channel's inner planes held, and lined up the two sides by the potentials at their atoms. The insulator's edges are medians over 6 cells of the glass alone, which PET-MAD quenched and r²SCAN relaxed. They are from PBE0 with 1/ε∞ of exact exchange, in one snapshot of PET-MAD's zero-point and 300 K vibrations. The channel's edges are HSE06's at r²SCAN's lattice, with the valence edge raised as spin–orbit coupling raises r²SCAN's. The code is our DFT code, but for the channel's lattice and spin–orbit shift and the glass's ε∞, which are VASP's.", "check_against_measurements": {"summary": "This method failed its check, on eight pairs whose measured values were already known, all by internal photoemission in one group. The insulator's conduction edge over the channel's valence edge was 0.46 eV off about its mean miss (root mean square), where 0.35 was asked. The same stacks gave about 0.6 without the DFT melt, and one value for every pair would give 0.22. The edge lay 0.4 eV too low on silicon, on average, with ZrO₂'s 0.9 eV too low, and 0.4 eV too high on Ge and GaAs. Barriers for holes weren't scored. The channel's gap, which the barrier for electrons subtracts, is unchecked, as are the density, the permittivity and the bonds.", "properties": {}}, "caveats": ["The channel's faces keep much of the shape that the potential gave them. In trials, about three quarters of silicon's bonds to the insulator outlasted the DFT melt, and a third of Ge's and GaAs's. A silica-rich glass may melt only in part, as half or more of a silica layer's bonds outlasted it too.", "A stack has a gap if r²SCAN gives it over 0.3 eV at its one k-point. The others are averaged in, and the mean is unsound if they are the majority.", "By our own rule, a cell is partly crystallised if its cations' strongest Bragg peak is over half a perfect crystal's. Glassy ones have 0.15 to 0.4 of it, and some lie between.", "The hybrid's gaps of these glasses can miss those of real films by about 2 eV either way. Silica's is 9.9 eV against a measured 8.9 (Afanas'ev and Stesmans, 2000)."], "against_photoemission": "This very pair wasn't compared. In the check's HfO₂ on Ge, the insulator's conduction edge over the channel's valence edge is 0.55 eV above one group's measured value, and the barrier for holes is within 0.1 eV of what follows from that group's gap of the insulator. This design may miss by another amount.", "this_stack": {"electron_barrier_ev": 2.743, "hole_barrier_ev": 2.859, "r2scan_gap_at_one_k_point_ev": 0.67}, "mean_of_all_stacks": {"electron_barrier_ev": 2.827, "hole_barrier_ev": 2.778, "percent_with_a_gap": 75.0}, "partly_crystallised": false, "strongest_bragg_peak_of_the_cations": 0.247, "mean_atom_of_the_channel_faces": {"bonds_to_insulator_anions": 2.0, "bonds_to_insulator_cations": 0.0, "bonds_along_the_face": 0.0, "share_with_under_four_bonds": 0.0}, "largest_force_left_ev_angstrom": 0.052, "without_the_dft_melt": {"electron_barrier_ev": 3.219, "hole_barrier_ev": 2.38}, "share_of_face_bonds_that_outlasted_the_dft_melt": 0.55, "share_of_insulator_bonds_that_outlasted_it": 0.14, "oxygen_oxygen_bonds": 0, "structure_from_learned_potential": {"lattice_angstrom": [[11.361, 0.0, 0.0], [0.0, 11.361, 0.0], [0.0, 0.0, 31.595]], "sites_fractional": [["Ge", 0.9663, 0.9603, 0.4559], ["Ge", 0.2585, 0.2532, 0.461], ["Ge", 0.0073, 0.5252, 0.4497], ["Ge", 0.2267, 0.739, 0.4523], ["Ge", 0.5198, 0.0037, 0.4483], ["Ge", 0.7168, 0.2185, 0.4489], ["Ge", 0.545, 0.5754, 0.4539], ["Ge", 0.7637, 0.7557, 0.4379], ["Ge", 0.128, 0.3717, 0.4125], ["Ge", 0.3718, 0.1241, 0.41], ["Ge", 0.1196, 0.879, 0.407], ["Ge", 0.3772, 0.636, 0.4074], ["Ge", 0.6186, 0.385, 0.4113], ["Ge", 0.8685, 0.1145, 0.4079], ["Ge", 0.633, 0.8857, 0.3989], ["Ge", 0.8793, 0.6184, 0.3972], ["Ge", 0.0003, 0.2486, 0.3647], ["Ge", 0.2495, 0.0023, 0.3624], ["Ge", 0.0041, 0.7535, 0.3584], ["Ge", 0.2513, 0.4985, 0.3635], ["Ge", 0.4952, 0.2542, 0.3636], ["Ge", 0.7565, 0.0054, 0.3563], ["Ge", 0.5009, 0.7544, 0.3595], ["Ge", 0.7443, 0.4928, 0.3596], ["Ge", 0.125, 0.125, 0.3146], ["Ge", 0.375, 0.375, 0.3146], ["Ge", 0.125, 0.625, 0.3146], ["Ge", 0.375, 0.875, 0.3146], ["Ge", 0.625, 0.125, 0.3146], ["Ge", 0.875, 0.375, 0.3146], ["Ge", 0.625, 0.625, 0.3146], ["Ge", 0.875, 0.875, 0.3146], ["Ge", 0.0, 0.0, 0.2697], ["Ge", 0.25, 0.25, 0.2697], ["Ge", 0.0, 0.5, 0.2697], ["Ge", 0.25, 0.75, 0.2697], ["Ge", 0.5, 0.0, 0.2697], ["Ge", 0.75, 0.25, 0.2697], ["Ge", 0.5, 0.5, 0.2697], ["Ge", 0.75, 0.75, 0.2697], ["Ge", 0.125, 0.375, 0.2247], ["Ge", 0.375, 0.125, 0.2247], ["Ge", 0.125, 0.875, 0.2247], ["Ge", 0.375, 0.625, 0.2247], ["Ge", 0.625, 0.375, 0.2247], ["Ge", 0.875, 0.125, 0.2247], ["Ge", 0.625, 0.875, 0.2247], ["Ge", 0.875, 0.625, 0.2247], ["Ge", 0.0, 0.25, 0.1798], ["Ge", 0.25, 0.0, 0.1798], ["Ge", 0.0, 0.75, 0.1798], ["Ge", 0.25, 0.5, 0.1798], ["Ge", 0.5, 0.25, 0.1798], ["Ge", 0.75, 0.0, 0.1798], ["Ge", 0.5, 0.75, 0.1798], ["Ge", 0.75, 0.5, 0.1798], ["Ge", 0.125, 0.125, 0.1348], ["Ge", 0.375, 0.375, 0.1348], ["Ge", 0.125, 0.625, 0.1348], ["Ge", 0.375, 0.875, 0.1348], ["Ge", 0.625, 0.125, 0.1348], ["Ge", 0.875, 0.375, 0.1348], ["Ge", 0.625, 0.625, 0.1348], ["Ge", 0.875, 0.875, 0.1348], ["Ge", 0.0071, 0.9969, 0.0899], ["Ge", 0.2523, 0.2456, 0.0905], ["Ge", 0.0044, 0.5016, 0.0892], ["Ge", 0.2516, 0.7499, 0.0857], ["Ge", 0.5037, 0.9975, 0.0908], ["Ge", 0.7557, 0.2453, 0.0906], ["Ge", 0.4981, 0.5077, 0.0895], ["Ge", 0.7545, 0.7471, 0.0879], ["Ge", 0.1347, 0.3753, 0.0465], ["Ge", 0.3882, 0.1292, 0.0474], ["Ge", 0.1475, 0.901, 0.0422], ["Ge", 0.3882, 0.6309, 0.0373], ["Ge", 0.6431, 0.3908, 0.0524], ["Ge", 0.8937, 0.133, 0.045], ["Ge", 0.6284, 0.878, 0.0447], ["Ge", 0.8922, 0.6329, 0.0422], ["Ge", 0.9924, 0.2811, 0.9983], ["Ge", 0.3031, 0.0187, 0.9871], ["Ge", 0.0083, 0.7818, 0.9996], ["Ge", 0.2802, 0.4699, 0.9997], ["Ge", 0.5149, 0.2743, 0.0099], ["Ge", 0.7804, 0.9886, 0.0054], ["Ge", 0.5064, 0.7773, 0.9898], ["Ge", 0.7746, 0.4894, 0.0032], ["O", 0.3858, 0.9141, 0.8846], ["O", 0.8519, 0.9587, 0.6003], ["O", 0.8804, 0.3457, 0.7869], ["O", 0.3539, 0.4362, 0.5762], ["Hf", 0.1382, 0.7416, 0.7196], ["O", 0.6149, 0.1131, 0.4713], ["Hf", 0.6096, 0.136, 0.7415], ["O", 0.4839, 0.5959, 0.508], ["O", 0.1378, 0.2205, 0.5999], ["O", 0.8191, 0.6981, 0.9024], ["Hf", 0.7226, 0.4323, 0.7695], ["O", 0.7979, 0.4772, 0.7156], ["O", 0.0906, 0.8304, 0.7753], ["O", 0.6574, 0.6804, 0.4704], ["O", 0.7608, 0.1164, 0.7815], ["O", 0.8094, 0.275, 0.8966], ["O", 0.2641, 0.7778, 0.5045], ["O", 0.0492, 0.2548, 0.9471], ["O", 0.9353, 0.2089, 0.5584], ["Hf", 0.3813, 0.5464, 0.8687], ["O", 0.9702, 0.4948, 0.6458], ["O", 0.8665, 0.8618, 0.9834], ["O", 0.3934, 0.8646, 0.5725], ["O", 0.2664, 0.7046, 0.6117], ["O", 0.2036, 0.484, 0.9524], ["O", 0.0965, 0.9075, 0.7023], ["O", 0.9669, 0.0911, 0.8244], ["O", 0.5841, 0.245, 0.9601], ["Hf", 0.0994, 0.4028, 0.9094], ["O", 0.1513, 0.8401, 0.8762], ["Hf", 0.7272, 0.8254, 0.5933], ["O", 0.4675, 0.8959, 0.4827], ["Hf", 0.2028, 0.7686, 0.8176], ["O", 0.1926, 0.3812, 0.7771], ["O", 0.5799, 0.8029, 0.8111], ["Hf", 0.4241, 0.7684, 0.6397], ["O", 0.7902, 0.7249, 0.7308], ["O", 0.919, 0.2033, 0.6469], ["O", 0.2161, 0.4677, 0.8618], ["O", 0.3857, 0.9231, 0.6579], ["O", 0.8049, 0.7402, 0.6493], ["Hf", 0.8511, 0.2206, 0.8303], ["O", 0.878, 0.3812, 0.9846], ["O", 0.0588, 0.6694, 0.8386], ["O", 0.8242, 0.7112, 0.5593], ["O", 0.5221, 0.1818, 0.8801], ["O", 0.0097, 0.613, 0.7323], ["Hf", 0.7885, 0.0906, 0.6417], ["O", 0.5876, 0.7887, 0.942], ["Hf", 0.4507, 0.4278, 0.5279], ["Hf", 0.2246, 0.8191, 0.5636], ["Hf", 0.2666, 0.8277, 0.9232], ["O", 0.0521, 0.7052, 0.662], ["O", 0.3804, 0.2519, 0.6418], ["Hf", 0.7475, 0.2701, 0.5529], ["O", 0.5604, 0.7319, 0.596], ["O", 0.3649, 0.3531, 0.4809], ["La", 0.0596, 0.0685, 0.891], ["O", 0.8192, 0.3918, 0.5863], ["Hf", 0.9697, 0.3349, 0.6086], ["O", 0.3853, 0.1081, 0.9521], ["Hf", 0.0824, 0.1207, 0.5487], ["Hf", 0.5158, 0.3187, 0.8282], ["Hf", 0.7155, 0.6997, 0.787], ["Hf", 0.3696, 0.0395, 0.8356], ["La", 0.4901, 0.0946, 0.6403], ["O", 0.6528, 0.9379, 0.6404], ["O", 0.373, 0.2185, 0.8153], ["Hf", 0.6828, 0.9677, 0.8151], ["O", 0.3627, 0.6816, 0.916], ["La", 0.0098, 0.8972, 0.6394], ["O", 0.9816, 0.5307, 0.9027], ["Hf", 0.6841, 0.1662, 0.912], ["La", 0.023, 0.5057, 0.7945], ["La", 0.9502, 0.9725, 0.7605], ["La", 0.746, 0.5001, 0.8907], ["Hf", 0.5104, 0.7912, 0.5329], ["O", 0.1011, 0.648, 0.4676], ["O", 0.5835, 0.3057, 0.7639], ["O", 0.8827, 0.818, 0.4731], ["O", 0.6498, 0.8807, 0.5402], ["O", 0.1878, 0.1923, 0.5053], ["O", 0.7388, 0.0298, 0.9515], ["O", 0.8523, 0.9684, 0.6896], ["O", 0.3082, 0.7183, 0.7005], ["O", 0.7952, 0.2702, 0.4914], ["O", 0.5913, 0.344, 0.5394], ["O", 0.5457, 0.7647, 0.6891], ["Hf", 0.9965, 0.7168, 0.8938], ["O", 0.0428, 0.3023, 0.8557], ["O", 0.2053, 0.105, 0.8437], ["O", 0.8153, 0.8576, 0.802], ["O", 0.9265, 0.536, 0.4978], ["O", 0.1907, 0.9816, 0.9489], ["O", 0.0868, 0.7433, 0.951], ["O", 0.652, 0.8951, 0.8763], ["O", 0.3091, 0.9148, 0.7987], ["O", 0.2285, 0.4763, 0.6583], ["O", 0.4595, 0.084, 0.7163], ["O", 0.0755, 0.7077, 0.5667], ["La", 0.4306, 0.8925, 0.7355], ["O", 0.5234, 0.0491, 0.8018], ["Hf", 0.4082, 0.2607, 0.9238], ["O", 0.6461, 0.9434, 0.7429], ["Hf", 0.2145, 0.2922, 0.8314], ["O", 0.6874, 0.3559, 0.8339], ["O", 0.4171, 0.4589, 0.8119], ["O", 0.8075, 0.5664, 0.8116], ["O", 0.6108, 0.5695, 0.7667], ["O", 0.6942, 0.5276, 0.9594], ["Hf", 0.2593, 0.3453, 0.6164], ["Hf", 0.9505, 0.6942, 0.5221], ["Hf", 0.1251, 0.5805, 0.6223], ["O", 0.6698, 0.1567, 0.6842], ["O", 0.4724, 0.3995, 0.888], ["O", 0.2147, 0.6353, 0.7724], ["O", 0.3944, 0.3595, 0.9825], ["O", 0.3658, 0.7009, 0.8359], ["O", 0.9278, 0.8943, 0.8983], ["O", 0.1077, 0.4411, 0.5851], ["Hf", 0.769, 0.857, 0.9204], ["O", 0.0183, 0.9966, 0.5054], ["O", 0.1403, 0.9665, 0.579], ["La", 0.3393, 0.5062, 0.7461], ["O", 0.3727, 0.8694, 0.9789], ["Hf", 0.5131, 0.7756, 0.8725], ["O", 0.7416, 0.0883, 0.8598], ["Hf", 0.7076, 0.8452, 0.6925], ["Hf", 0.8853, 0.6032, 0.6869], ["O", 0.5633, 0.6109, 0.8719], ["O", 0.6843, 0.1561, 0.5953], ["O", 0.2516, 0.2754, 0.899]]}, "structure_after_r2scan_melt": {"lattice_angstrom": [[11.361, 0.0, 0.0], [0.0, 11.361, 0.0], [0.0, 0.0, 31.595]], "sites_fractional": [["Ge", 0.9453, 0.9641, 0.4595], ["Ge", 0.2501, 0.2523, 0.4586], ["Ge", 0.0345, 0.5176, 0.4503], ["Ge", 0.2342, 0.7392, 0.4518], ["Ge", 0.5275, 0.0037, 0.4465], ["Ge", 0.7255, 0.2283, 0.4553], ["Ge", 0.5334, 0.5479, 0.4631], ["Ge", 0.747, 0.7522, 0.442], ["Ge", 0.1383, 0.3741, 0.4053], ["Ge", 0.3721, 0.1284, 0.4098], ["Ge", 0.1111, 0.8765, 0.4106], ["Ge", 0.3834, 0.629, 0.4098], ["Ge", 0.6164, 0.3851, 0.4136], ["Ge", 0.8721, 0.1243, 0.4106], ["Ge", 0.628, 0.8745, 0.3972], ["Ge", 0.8828, 0.6179, 0.4054], ["Ge", 0.0044, 0.2499, 0.3629], ["Ge", 0.2473, 0.9993, 0.3641], ["Ge", 0.0007, 0.7517, 0.3608], ["Ge", 0.2571, 0.5038, 0.3616], ["Ge", 0.498, 0.2522, 0.3631], ["Ge", 0.7565, 0.0048, 0.3598], ["Ge", 0.4987, 0.7481, 0.3577], ["Ge", 0.7507, 0.4935, 0.3632], ["Ge", 0.125, 0.125, 0.3146], ["Ge", 0.375, 0.375, 0.3146], ["Ge", 0.125, 0.625, 0.3146], ["Ge", 0.375, 0.875, 0.3146], ["Ge", 0.625, 0.125, 0.3146], ["Ge", 0.875, 0.375, 0.3146], ["Ge", 0.625, 0.625, 0.3146], ["Ge", 0.875, 0.875, 0.3146], ["Ge", 0.0, 0.0, 0.2697], ["Ge", 0.25, 0.25, 0.2697], ["Ge", 0.0, 0.5, 0.2697], ["Ge", 0.25, 0.75, 0.2697], ["Ge", 0.5, 0.0, 0.2697], ["Ge", 0.75, 0.25, 0.2697], ["Ge", 0.5, 0.5, 0.2697], ["Ge", 0.75, 0.75, 0.2697], ["Ge", 0.125, 0.375, 0.2247], ["Ge", 0.375, 0.125, 0.2247], ["Ge", 0.125, 0.875, 0.2247], ["Ge", 0.375, 0.625, 0.2247], ["Ge", 0.625, 0.375, 0.2247], ["Ge", 0.875, 0.125, 0.2247], ["Ge", 0.625, 0.875, 0.2247], ["Ge", 0.875, 0.625, 0.2247], ["Ge", 0.0, 0.25, 0.1798], ["Ge", 0.25, 0.0, 0.1798], ["Ge", 0.0, 0.75, 0.1798], ["Ge", 0.25, 0.5, 0.1798], ["Ge", 0.5, 0.25, 0.1798], ["Ge", 0.75, 0.0, 0.1798], ["Ge", 0.5, 0.75, 0.1798], ["Ge", 0.75, 0.5, 0.1798], ["Ge", 0.125, 0.125, 0.1348], ["Ge", 0.375, 0.375, 0.1348], ["Ge", 0.125, 0.625, 0.1348], ["Ge", 0.375, 0.875, 0.1348], ["Ge", 0.625, 0.125, 0.1348], ["Ge", 0.875, 0.375, 0.1348], ["Ge", 0.625, 0.625, 0.1348], ["Ge", 0.875, 0.875, 0.1348], ["Ge", 0.9958, 0.0069, 0.0887], ["Ge", 0.2448, 0.2541, 0.09], ["Ge", 0.9946, 0.5031, 0.0887], ["Ge", 0.2459, 0.7544, 0.086], ["Ge", 0.5016, 0.0017, 0.0892], ["Ge", 0.7491, 0.246, 0.089], ["Ge", 0.4995, 0.5073, 0.0867], ["Ge", 0.7463, 0.7486, 0.0895], ["Ge", 0.1187, 0.3806, 0.0434], ["Ge", 0.3766, 0.1344, 0.046], ["Ge", 0.1204, 0.8861, 0.0411], ["Ge", 0.369, 0.6305, 0.0372], ["Ge", 0.6253, 0.3732, 0.0442], ["Ge", 0.8665, 0.1219, 0.0394], ["Ge", 0.6273, 0.8744, 0.0444], ["Ge", 0.8674, 0.6256, 0.0413], ["Ge", 0.9774, 0.2733, 0.999], ["Ge", 0.2664, 0.0082, 0.9996], ["Ge", 0.9749, 0.7751, 0.999], ["Ge", 0.2562, 0.4822, 0.9945], ["Ge", 0.4796, 0.2764, 0.9992], ["Ge", 0.7535, 0.9778, 0.9934], ["Ge", 0.4749, 0.7845, 0.9983], ["Ge", 0.7595, 0.4731, 0.992], ["O", 0.4228, 0.132, 0.8529], ["O", 0.3441, 0.7526, 0.5803], ["O", 0.5463, 0.2087, 0.6641], ["O", 0.1594, 0.1455, 0.4813], ["Hf", 0.0664, 0.4208, 0.7989], ["O", 0.636, 0.1018, 0.4699], ["Hf", 0.5475, 0.0985, 0.7185], ["O", 0.4821, 0.513, 0.5146], ["O", 0.9398, 0.1116, 0.72], ["O", 0.4536, 0.9363, 0.7466], ["Hf", 0.7563, 0.6423, 0.7405], ["O", 0.3488, 0.0744, 0.6427], ["O", 0.841, 0.9185, 0.8736], ["O", 0.6503, 0.6566, 0.4714], ["O", 0.9187, 0.7014, 0.7262], ["O", 0.6785, 0.5289, 0.7816], ["O", 0.5095, 0.9067, 0.4905], ["O", 0.412, 0.8901, 0.8709], ["O", 0.0356, 0.2292, 0.949], ["Hf", 0.2453, 0.517, 0.8826], ["O", 0.3736, 0.4221, 0.7682], ["O", 0.6587, 0.0206, 0.9541], ["O", 0.6377, 0.4436, 0.615], ["O", 0.5346, 0.9763, 0.5783], ["O", 0.282, 0.7047, 0.8773], ["O", 0.1664, 0.2184, 0.6714], ["O", 0.8377, 0.3209, 0.702], ["O", 0.997, 0.1916, 0.8722], ["Hf", 0.9451, 0.34, 0.8975], ["O", 0.0936, 0.9249, 0.9137], ["Hf", 0.6534, 0.606, 0.6342], ["O", 0.8595, 0.0714, 0.6007], ["Hf", 0.4435, 0.9972, 0.811], ["O", 0.9396, 0.9, 0.777], ["O", 0.8445, 0.0944, 0.8033], ["Hf", 0.3293, 0.666, 0.639], ["O", 0.8427, 0.8573, 0.5688], ["O", 0.6245, 0.1961, 0.5722], ["O", 0.7934, 0.7372, 0.8006], ["O", 0.1091, 0.8778, 0.5552], ["O", 0.831, 0.6584, 0.6319], ["Hf", 0.5539, 0.414, 0.7632], ["O", 0.879, 0.3786, 0.9694], ["O", 0.935, 0.5587, 0.8036], ["O", 0.8289, 0.5002, 0.5583], ["O", 0.6685, 0.4933, 0.9492], ["O", 0.2618, 0.5552, 0.6866], ["Hf", 0.4194, 0.8813, 0.5438], ["O", 0.5193, 0.7656, 0.9448], ["Hf", 0.3569, 0.4312, 0.5504], ["Hf", 0.8271, 0.6826, 0.5709], ["Hf", 0.2169, 0.8656, 0.8621], ["O", 0.1885, 0.2732, 0.7994], ["O", 0.0259, 0.9355, 0.6554], ["Hf", 0.4844, 0.1381, 0.6073], ["O", 0.1994, 0.5187, 0.5494], ["O", 0.3886, 0.2845, 0.5899], ["La", 0.4798, 0.0382, 0.9217], ["O", 0.1057, 0.0859, 0.594], ["Hf", 0.27, 0.8505, 0.741], ["O", 0.5149, 0.2344, 0.9472], ["Hf", 0.9751, 0.9455, 0.5955], ["Hf", 0.6761, 0.3527, 0.6741], ["Hf", 0.469, 0.7088, 0.889], ["Hf", 0.9911, 0.7286, 0.7881], ["La", 0.0411, 0.5837, 0.6724], ["O", 0.1559, 0.6844, 0.6204], ["O", 0.3304, 0.8183, 0.6796], ["Hf", 0.7836, 0.934, 0.8167], ["O", 0.207, 0.5436, 0.8166], ["La", 0.7214, 0.0299, 0.5451], ["O", 0.6059, 0.6272, 0.8629], ["Hf", 0.7747, 0.5805, 0.8424], ["La", 0.9625, 0.2441, 0.6432], ["La", 0.0598, 0.1073, 0.795], ["La", 0.5521, 0.4029, 0.8962], ["Hf", 0.1716, 0.7025, 0.5556], ["O", 0.1286, 0.6331, 0.4697], ["O", 0.0391, 0.4385, 0.6244], ["O", 0.8293, 0.8564, 0.4754], ["O", 0.3149, 0.3277, 0.5002], ["O", 0.9716, 0.0198, 0.5106], ["O", 0.6091, 0.9565, 0.8195], ["O", 0.1059, 0.488, 0.742], ["O", 0.1874, 0.9938, 0.7224], ["O", 0.7563, 0.2657, 0.5074], ["O", 0.0017, 0.6459, 0.5549], ["O", 0.5319, 0.3511, 0.8218], ["Hf", 0.9486, 0.8042, 0.9019], ["O", 0.5124, 0.4228, 0.6987], ["O", 0.1488, 0.7288, 0.7554], ["O", 0.9278, 0.3019, 0.569], ["O", 0.0024, 0.4367, 0.4947], ["O", 0.2584, 0.0829, 0.9492], ["O", 0.8043, 0.4146, 0.8696], ["O", 0.4158, 0.5517, 0.9057], ["O", 0.3713, 0.5098, 0.611], ["O", 0.7694, 0.2749, 0.6278], ["O", 0.6435, 0.2724, 0.7404], ["O", 0.3166, 0.0154, 0.5418], ["La", 0.8691, 0.9283, 0.7064], ["O", 0.71, 0.0564, 0.7329], ["Hf", 0.1142, 0.0968, 0.9095], ["O", 0.5094, 0.6864, 0.6554], ["Hf", 0.3624, 0.2758, 0.8172], ["O", 0.3864, 0.7004, 0.7509], ["O", 0.3696, 0.3805, 0.9852], ["O", 0.6739, 0.778, 0.7189], ["O", 0.0616, 0.7861, 0.8468], ["O", 0.1925, 0.5047, 0.9444], ["Hf", 0.1478, 0.047, 0.5339], ["Hf", 0.7536, 0.335, 0.5682], ["Hf", 0.1877, 0.0534, 0.6615], ["O", 0.3313, 0.3679, 0.869], ["O", 0.0692, 0.4295, 0.8701], ["O", 0.4436, 0.1494, 0.7707], ["O", 0.0219, 0.7153, 0.9517], ["O", 0.9539, 0.2965, 0.7836], ["O", 0.8706, 0.8785, 0.9721], ["O", 0.5608, 0.9689, 0.6741], ["Hf", 0.8192, 0.2063, 0.7515], ["O", 0.7155, 0.535, 0.6922], ["O", 0.6546, 0.6779, 0.5775], ["La", 0.3384, 0.3621, 0.6629], ["O", 0.3857, 0.9115, 0.9836], ["Hf", 0.2706, 0.5672, 0.755], ["O", 0.2769, 0.9062, 0.8026], ["Hf", 0.51, 0.8236, 0.6994], ["Hf", 0.0062, 0.4585, 0.5583], ["O", 0.8645, 0.6639, 0.8844], ["O", 0.2803, 0.7803, 0.5031], ["O", 0.1914, 0.0531, 0.857]]}, "structure_after_r2scan": {"lattice_angstrom": [[11.361, 0.0, 0.0], [0.0, 11.361, 0.0], [0.0, 0.0, 31.595]], "sites_fractional": [["Ge", 0.9443, 0.9587, 0.4588], ["Ge", 0.2488, 0.2426, 0.4584], ["Ge", 0.0357, 0.5123, 0.4501], ["Ge", 0.2342, 0.7319, 0.4512], ["Ge", 0.5312, 0.997, 0.4464], ["Ge", 0.7247, 0.227, 0.456], ["Ge", 0.5351, 0.5399, 0.4619], ["Ge", 0.745, 0.7436, 0.4403], ["Ge", 0.1402, 0.3705, 0.4065], ["Ge", 0.3783, 0.1232, 0.4114], ["Ge", 0.1132, 0.8753, 0.4116], ["Ge", 0.3841, 0.6255, 0.4099], ["Ge", 0.6208, 0.3791, 0.4131], ["Ge", 0.8719, 0.1222, 0.4108], ["Ge", 0.6287, 0.8718, 0.3962], ["Ge", 0.8843, 0.6145, 0.4057], ["Ge", 0.0017, 0.2487, 0.3629], ["Ge", 0.2474, 0.0005, 0.3641], ["Ge", 0.0007, 0.7492, 0.3609], ["Ge", 0.2577, 0.5006, 0.3611], ["Ge", 0.4987, 0.2515, 0.3633], ["Ge", 0.7563, 0.006, 0.3584], ["Ge", 0.495, 0.7464, 0.3583], ["Ge", 0.7489, 0.4946, 0.3622], ["Ge", 0.125, 0.125, 0.3146], ["Ge", 0.375, 0.375, 0.3146], ["Ge", 0.125, 0.625, 0.3146], ["Ge", 0.375, 0.875, 0.3146], ["Ge", 0.625, 0.125, 0.3146], ["Ge", 0.875, 0.375, 0.3146], ["Ge", 0.625, 0.625, 0.3146], ["Ge", 0.875, 0.875, 0.3146], ["Ge", 0.0, 0.0, 0.2697], ["Ge", 0.25, 0.25, 0.2697], ["Ge", 0.0, 0.5, 0.2697], ["Ge", 0.25, 0.75, 0.2697], ["Ge", 0.5, 0.0, 0.2697], ["Ge", 0.75, 0.25, 0.2697], ["Ge", 0.5, 0.5, 0.2697], ["Ge", 0.75, 0.75, 0.2697], ["Ge", 0.125, 0.375, 0.2247], ["Ge", 0.375, 0.125, 0.2247], ["Ge", 0.125, 0.875, 0.2247], ["Ge", 0.375, 0.625, 0.2247], ["Ge", 0.625, 0.375, 0.2247], ["Ge", 0.875, 0.125, 0.2247], ["Ge", 0.625, 0.875, 0.2247], ["Ge", 0.875, 0.625, 0.2247], ["Ge", 0.0, 0.25, 0.1798], ["Ge", 0.25, 0.0, 0.1798], ["Ge", 0.0, 0.75, 0.1798], ["Ge", 0.25, 0.5, 0.1798], ["Ge", 0.5, 0.25, 0.1798], ["Ge", 0.75, 0.0, 0.1798], ["Ge", 0.5, 0.75, 0.1798], ["Ge", 0.75, 0.5, 0.1798], ["Ge", 0.125, 0.125, 0.1348], ["Ge", 0.375, 0.375, 0.1348], ["Ge", 0.125, 0.625, 0.1348], ["Ge", 0.375, 0.875, 0.1348], ["Ge", 0.625, 0.125, 0.1348], ["Ge", 0.875, 0.375, 0.1348], ["Ge", 0.625, 0.625, 0.1348], ["Ge", 0.875, 0.875, 0.1348], ["Ge", 0.9976, 0.0058, 0.0872], ["Ge", 0.246, 0.2534, 0.0893], ["Ge", 0.9972, 0.5042, 0.0877], ["Ge", 0.2468, 0.7526, 0.0868], ["Ge", 0.5022, 0.0016, 0.0889], ["Ge", 0.7488, 0.2466, 0.0887], ["Ge", 0.4988, 0.5054, 0.0864], ["Ge", 0.7485, 0.7449, 0.0887], ["Ge", 0.1238, 0.3804, 0.0424], ["Ge", 0.3784, 0.1344, 0.0453], ["Ge", 0.1206, 0.8818, 0.0404], ["Ge", 0.3673, 0.6291, 0.0377], ["Ge", 0.6288, 0.3738, 0.0435], ["Ge", 0.8661, 0.1228, 0.0388], ["Ge", 0.627, 0.8725, 0.0439], ["Ge", 0.8666, 0.6213, 0.0393], ["Ge", 0.9795, 0.2736, 0.998], ["Ge", 0.2681, 0.0032, 0.9994], ["Ge", 0.9729, 0.7719, 0.998], ["Ge", 0.2597, 0.481, 0.9928], ["Ge", 0.4815, 0.2767, 0.9982], ["Ge", 0.7563, 0.9735, 0.9931], ["Ge", 0.4781, 0.7826, 0.9968], ["Ge", 0.7602, 0.4713, 0.9916], ["O", 0.4294, 0.1271, 0.8527], ["O", 0.3444, 0.7501, 0.5803], ["O", 0.5345, 0.2135, 0.6663], ["O", 0.1516, 0.1387, 0.48], ["Hf", 0.065, 0.4181, 0.7992], ["O", 0.6406, 0.0936, 0.4695], ["Hf", 0.5518, 0.1031, 0.7187], ["O", 0.4784, 0.4996, 0.5121], ["O", 0.9463, 0.1093, 0.7193], ["O", 0.4609, 0.9368, 0.7436], ["Hf", 0.752, 0.6462, 0.7384], ["O", 0.3418, 0.0571, 0.6367], ["O", 0.8508, 0.9174, 0.8725], ["O", 0.6508, 0.6479, 0.4718], ["O", 0.9162, 0.6948, 0.7246], ["O", 0.6776, 0.5293, 0.7801], ["O", 0.515, 0.9001, 0.4898], ["O", 0.4137, 0.8864, 0.8707], ["O", 0.0354, 0.2254, 0.9483], ["Hf", 0.2441, 0.5128, 0.882], ["O", 0.3725, 0.4149, 0.7673], ["O", 0.665, 0.0137, 0.9519], ["O", 0.6393, 0.4385, 0.6154], ["O", 0.5292, 0.9701, 0.5764], ["O", 0.284, 0.7002, 0.8757], ["O", 0.1699, 0.2131, 0.669], ["O", 0.8397, 0.3242, 0.7019], ["O", 0.9936, 0.186, 0.8717], ["Hf", 0.945, 0.3364, 0.8978], ["O", 0.0998, 0.9166, 0.9105], ["Hf", 0.6545, 0.6052, 0.6311], ["O", 0.8571, 0.0573, 0.6031], ["Hf", 0.4504, 0.9939, 0.8108], ["O", 0.9433, 0.895, 0.7756], ["O", 0.8423, 0.0906, 0.8016], ["Hf", 0.3331, 0.6635, 0.6382], ["O", 0.8442, 0.8499, 0.5657], ["O", 0.6264, 0.1849, 0.5738], ["O", 0.7954, 0.7354, 0.7989], ["O", 0.1103, 0.8678, 0.5534], ["O", 0.8312, 0.6595, 0.6283], ["Hf", 0.5536, 0.4117, 0.7633], ["O", 0.881, 0.3757, 0.9682], ["O", 0.9364, 0.5563, 0.8043], ["O", 0.826, 0.4929, 0.5577], ["O", 0.6685, 0.4926, 0.9495], ["O", 0.267, 0.5541, 0.6869], ["Hf", 0.4148, 0.8766, 0.5412], ["O", 0.5237, 0.7591, 0.944], ["Hf", 0.3586, 0.4198, 0.5504], ["Hf", 0.8257, 0.6761, 0.5666], ["Hf", 0.2219, 0.8621, 0.8608], ["O", 0.1879, 0.2742, 0.8006], ["O", 0.0295, 0.9241, 0.6541], ["Hf", 0.4884, 0.1261, 0.6093], ["O", 0.2007, 0.5065, 0.5502], ["O", 0.3926, 0.276, 0.5908], ["La", 0.4836, 0.039, 0.9218], ["O", 0.1015, 0.079, 0.5929], ["Hf", 0.2759, 0.8437, 0.7411], ["O", 0.5242, 0.2325, 0.9467], ["Hf", 0.9756, 0.9379, 0.5944], ["Hf", 0.6788, 0.3548, 0.6746], ["Hf", 0.4707, 0.7055, 0.8881], ["Hf", 0.9915, 0.7223, 0.7859], ["La", 0.0428, 0.5799, 0.6719], ["O", 0.1613, 0.6791, 0.62], ["O", 0.3344, 0.8144, 0.6798], ["Hf", 0.79, 0.93, 0.8159], ["O", 0.2078, 0.535, 0.8163], ["La", 0.7199, 0.0206, 0.5455], ["O", 0.6069, 0.6201, 0.8619], ["Hf", 0.7747, 0.5741, 0.8416], ["La", 0.9633, 0.239, 0.6416], ["La", 0.0628, 0.1075, 0.7917], ["La", 0.5498, 0.4031, 0.8974], ["Hf", 0.1743, 0.6951, 0.5545], ["O", 0.1242, 0.6318, 0.4713], ["O", 0.0362, 0.4361, 0.624], ["O", 0.8263, 0.8523, 0.4718], ["O", 0.3086, 0.316, 0.5021], ["O", 0.9681, 0.0119, 0.511], ["O", 0.6149, 0.9501, 0.819], ["O", 0.1046, 0.4836, 0.7424], ["O", 0.1926, 0.991, 0.7215], ["O", 0.7534, 0.2646, 0.5082], ["O", 0.0036, 0.6379, 0.5553], ["O", 0.5307, 0.3481, 0.8223], ["Hf", 0.9548, 0.798, 0.8991], ["O", 0.5167, 0.4273, 0.7001], ["O", 0.1473, 0.7249, 0.7528], ["O", 0.9266, 0.2942, 0.5692], ["O", 0.999, 0.4312, 0.4944], ["O", 0.2543, 0.0776, 0.9492], ["O", 0.8037, 0.4114, 0.87], ["O", 0.4142, 0.5495, 0.906], ["O", 0.3748, 0.5068, 0.6103], ["O", 0.7675, 0.2691, 0.6295], ["O", 0.6439, 0.2695, 0.7404], ["O", 0.3136, 0.01, 0.5351], ["La", 0.8731, 0.9259, 0.7044], ["O", 0.7151, 0.056, 0.7292], ["Hf", 0.1121, 0.0903, 0.9077], ["O", 0.5141, 0.6938, 0.6529], ["Hf", 0.364, 0.2718, 0.8174], ["O", 0.3825, 0.6954, 0.7528], ["O", 0.3793, 0.3849, 0.981], ["O", 0.6761, 0.7852, 0.7145], ["O", 0.0635, 0.7803, 0.8443], ["O", 0.1935, 0.5039, 0.9438], ["Hf", 0.1446, 0.04, 0.5328], ["Hf", 0.7508, 0.3284, 0.57], ["Hf", 0.1869, 0.0464, 0.6604], ["O", 0.33, 0.3625, 0.8704], ["O", 0.0686, 0.4272, 0.8709], ["O", 0.4425, 0.1471, 0.7709], ["O", 0.0214, 0.7132, 0.9507], ["O", 0.9516, 0.2897, 0.7836], ["O", 0.8714, 0.8772, 0.9716], ["O", 0.5577, 0.9849, 0.6675], ["Hf", 0.8233, 0.2049, 0.7494], ["O", 0.7228, 0.5347, 0.6901], ["O", 0.6531, 0.6734, 0.5743], ["La", 0.3467, 0.3578, 0.6618], ["O", 0.3858, 0.9078, 0.9808], ["Hf", 0.2704, 0.5609, 0.7547], ["O", 0.2861, 0.9028, 0.8022], ["Hf", 0.5141, 0.8366, 0.6927], ["Hf", 0.0063, 0.4522, 0.5577], ["O", 0.8604, 0.6627, 0.8834], ["O", 0.2866, 0.7659, 0.503], ["O", 0.1914, 0.0508, 0.8548]]}, "definitions": "The barrier for holes is the channel's valence edge less the insulator's, and that for electrons is the insulator's conduction edge less the channel's. By our own rule, the glass's valence edge passes over one filled level for every 20 anions, which in oxides usually puts it 0.2 to 0.7 eV under the highest, and with nitrogen can put it further. Its conduction edge passes over up to as many empty levels that are spread over fewer than ten atoms.", "run_times": ["r²SCAN and HSE06 on the channel's crystal in our DFT code (8 atoms): 44 s on 16 vCPUs (Intel Xeon).", "melt, quench and vibrations of the glass with PET-MAD, 6 runs (87 atoms): 775 to 842 s each on 4 vCPUs (Intel Xeon).", "r²SCAN relaxation of the glass in our DFT code, 6 runs (87 atoms): 113 to 552 s each on 16 vCPUs (AMD EPYC, Intel Xeon).", "levels of the glass in our DFT code, once with HSE06 and twice with dielectric-dependent PBE0, 6 runs (87 atoms): 281 to 565 s each on 16 vCPUs (AMD EPYC).", "melt and quench of the insulator on the channel with PET-MAD, 4 runs (220 atoms): 642 to 1,091 s each on 16 vCPUs (AMD EPYC, Intel Xeon).", "r²SCAN dynamics of the stack in our DFT code, 156 runs (220 atoms): 863 to 4,769 s each on 16 vCPUs (AMD EPYC, Intel Xeon).", "r²SCAN relaxation of the stack in our DFT code, 8 runs (220 atoms): 276 to 590 s each on 16 vCPUs (AMD EPYC, Intel Xeon)."]}